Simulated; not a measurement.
{"formula": "Sc2ZrN3", "space_group": "P-3m1", "property": "pair of antisites", "of": {"defect": "Sc and Zr on each other's sites", "charge": 0}, "method": {"name": "r²SCAN supercell, relaxed in a fixed cell", "program": "dft", "known_error": "It wasn't checked against measurement; in our tests larger cells changed it by up to 0.52 eV, and may change it by more where the two atoms aren't neighbours or leave their sites."}, "notes": ["Two nearby atoms of unlike elements, from among Sc and Zr, were exchanged in a supercell of 54 atoms that repeats every 9.6 Å, and all atoms were relaxed in the fixed cell."], "caution": "The crystal's structure or ground state is in some doubt; see the notes after the results.", "structure": {"cell": {"a": 3.2, "c": 7.842}, "sites": [["Sc", "2d", "1/3", "2/3", 0.3373], ["Zr", "1a", 0, 0, 0], ["N", "1b", 0, 0, 0.5], ["N", "2d", "1/3", "2/3", 0.8327]], "relaxed_in": "r²SCAN", "starting_structure": "a calculated one from the Open Quantum Materials Database"}, "values": {"energy_to_exchange_two_nearby_atoms_eV": -0.17}, "ground_state": {"method": "r²SCAN", "program": "dft", "energy_above_hull_meV_per_atom": 11, "magnetic_order": "none"}, "notes_on_the_results": {"notes": ["The pair is Sc–Zr (3.23 Å), whose exchange takes −0.17 eV. Since that is below zero, the crystal is lower with some atoms exchanged than in this order.", "The mean distance to the atoms that were nearest to each site goes from 2.26 to 2.26 Å with Zr on Sc's site (6 N) and from 2.27 to 2.26 Å with Sc on Zr's site (6 N).", "A learned potential (PET-OMat) gave DFT its first guess, and found no other low minimum by pushing the atoms around this pair, leaving aside any in which it goes back.", "The remaining notes are on the crystal's structure and ground state.", "The crystal lies 11 meV per atom above another structure of this formula, one from Alexandria in space group Immm."]}, "run_times": {"this_property": ["The learned potential PET-OMat, relaxations of a supercell with an antisite pair (54 atoms, 1 defect position): 20 s on 16 vCPUs (AMD EPYC).", "r²SCAN relaxation in a fixed cell, 2 runs (54 atoms, 3×3×3 k-mesh, 4 steps): 27 to 30 s each on 16 vCPUs (AMD EPYC).", "r²SCAN single point, 3 runs (54 atoms): from 23 s (3×3×3 k-mesh, spin-polarised) to 71 s (6×6×6 k-mesh) on 16 vCPUs (AMD EPYC), summing to 2.3 min.", "r²SCAN single point, 2 runs (6 atoms): 6 s (243 k-points) and 13 s (1,944 k-points) on 4 vCPUs (AMD EPYC).", "Together these used 59 vCPU-minutes.", "Its runs, timed or not, include those on the perfect crystal."]}}